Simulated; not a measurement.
{"material": "amorphous Al₃O₃N", "defect": "interstitial Al", "method": "These results are calculated by density functional theory, in the hybrid HSE06 unless a key names another functional. The film is modelled by 6 periodic cells, with no surface, which were chosen from 12 for a low energy and a wide gap. First the learned potential PET-MAD-S 1.6 quenched them from the melt at about 60 K/ps, with springs to keep hot anions from pairing. r²SCAN then aged each by keeping whichever of over 100 local disturbances lowered it, and r²SCAN+rVV10 relaxed it to zero stress. Plain r²SCAN then relaxed its atoms once more. Each site is a random hollow of a cell. The film only relaxes about the defect, and isn't melted or annealed with it. The search can move the defect by a bond or more, and to another place at each charge. Our plane-wave PAW DFT code relaxed each charge at fixed volume and spin, first in r²SCAN (500 eV) from distorted starts and from the neighbouring charges' structures, and then in HSE06 (450 eV) from the best of those, at the k-point (¼, ¼, ¼), with Γ too for the band edges. Spin–orbit coupling and zero-point motion are left out. Charged cells have Kumagai and Oba's correction, and vertical levels that of Gake et al., both in our own code, with the film's dielectric constants from perturbation theory in r²SCAN, at Γ in one to three of its cells.", "known_error": "In our tests, mostly on vacancies, H and main-group guests in oxides and nitrides, a site's thermodynamic level in HSE06 moved by 0.05 eV in VASP at the same structures (root mean square), by 0.2 in a cell four times as large, and by 0.2 with 60% more starts, which moved a mean of six sites by 0.1. Most hardly moved, and a few by 1 eV or more. Those starts moved HSE06's vertical levels by 0.4 eV, and formation energies in both HSE06 and r²SCAN by 0.2, apart from two sites in Si₃N₄. Where we compared them, HSE06's gaps of such cells lay from about 1.5 eV under measured ones (SiO₂ and AlN) to about 1 over (Nb₂O₅), so whether a level near an edge is in a real film's gap isn't settled.", "check_against_measurements": "We found no measured level of an identified defect in an amorphous nitride. In HSE06, eleven vertical levels in amorphous oxides were 0.9 eV from measured absorption, photoemission and detrapping energies (root mean square), which misses our bar of 0.6, though an absorption also has the attraction that these leave out. The error in a change was 1.2 eV, against 2.1 for predicting none. HSE06's thermodynamic levels in two silicate glasses failed against redox potentials in melts: under 80% of pairs were in order, and changes were worse than predicting none. A melt compensates each charge and these cells don't, and the errors follow the defect's charge, by about 1 eV for each unit.", "definitions": "A level is the Fermi level at which two relaxed charges are equal in energy, whatever barrier lies between them. A vertical level keeps the atoms of its first charge, and has no attraction between electron and hole. Each method's edges are its own highest filled and lowest empty levels of the same cell with nothing added. They can be tail states, and they and the film's own traps can lie on the miscoordinated atoms that a fast quench leaves. U is the level at which a charge gains an electron less that at which it loses one. It is given only at sites where every carrier is on or beside the defect, so its mean needn't be the difference of the mean levels. A carrier counts as spread if under about half of it lies in a sphere of 15 atoms' volume. So small a cell can't hold a shallow, hydrogen-like state. A state with no unpaired electron is spin-restricted. Each method has its own state of each charge, which is the lowest that it found, except that one with a spread carrier has to be 0.7 eV lower to count, and one with a carrier trapped elsewhere 0.5 eV. Charges that weren't tried can be lower, as the film itself can trap further carriers. A bond is any contact within 0.45 Å of the covalent radii's sum that no third atom bridges at over 80°. Formation energies have the Fermi level at the method's own valence edge, and exchange atoms with fcc Al. They leave out what the glass itself gained, where undoing the defect shows a gain. An atom's spin or share is that in its Voronoi cell.", "charges_tried": ["+3", "+2", "+1"], "site": "1 of 6", "place_angstrom": [7.76, 3.4, -0.06], "the_host_cells_atoms_by_number_of_bonds_in_r2scan": {"Al": {"4": 28, "5": 18, "6": 2}, "N": {"4": 16}, "O": {"3": 42, "4": 6}}, "structure_before_relaxing_made_from_the_r2scan_host": {"lattice_angstrom": [[10.774, 0.157, -0.122], [0.156, 10.521, -0.106], [-0.125, -0.107, 10.393]], "positions_angstrom": {"Al1": [5.99, 8.97, 6.45], "Al2": [10.01, 6.45, 3.83], "Al3": [9.03, 1.43, 5.79], "Al4": [8.91, 4.78, 9.29], "Al5": [5.64, 1.36, 5.29], "Al6": [7.68, 0.82, 0.96], "Al7": [2.91, 2.69, 2.61], "Al8": [1.27, 5.14, 8.08], "Al9": [4.89, 2.21, 9.53], "Al10": [9.44, 9.03, 2.05], "Al11": [3.37, 8.53, 4.75], "Al12": [6.07, 7.65, 3.89], "Al13": [5.68, 3.26, 1.41], "Al14": [7.52, 6.14, 5.97], "Al15": [10.36, 1.23, 1.78], "Al16": [0.39, 3.53, 4.42], "Al17": [7.42, 10.26, 3.69], "Al18": [6.94, 5.5, 3.08], "Al19": [7.24, 8.26, 1.04], "Al20": [1.81, 1.63, 10.02], "Al21": [9.11, 9.63, 8.13], "Al22": [4.69, 8.65, 9.72], "Al23": [5.06, 0.33, 1.96], "Al24": [8.85, 3.89, 2.1], "Al25": [1.78, 0.96, 4.71], "Al26": [5.54, 5.31, 9.24], "Al27": [4.84, 6.03, 6.11], "Al28": [10.25, 7.15, 7.22], "Al29": [6.33, 3.28, 6.9], "Al30": [2.38, 6.76, 10.2], "Al31": [2.74, 8.06, 7.6], "Al32": [7.39, 7.44, 8.73], "Al33": [1.24, 9.18, -0.06], "Al34": [1.91, 7.12, 2.56], "Al35": [1.87, 6.08, 5.5], "Al36": [10.3, 6.59, 0.78], "Al37": [6.49, 0.01, 8.87], "Al38": [3.19, 3.37, 5.77], "Al39": [1.0, 2.23, 6.86], "Al40": [0.38, 3.56, 1.07], "Al41": [0.56, 10.11, 7.22], "Al42": [9.68, 1.63, 9.02], "Al43": [9.36, 4.03, 6.96], "Al44": [2.33, 10.33, 2.22], "Al45": [8.98, 8.81, 5.14], "Al46": [3.57, 0.42, 7.5], "Al47": [3.39, 4.56, 0.68], "Al48": [4.64, 7.42, 1.71], "N49": [1.4, 6.79, 7.15], "N50": [10.15, 3.0, 5.73], "N51": [7.06, 8.84, 4.82], "N52": [2.11, 2.83, 4.29], "N53": [2.14, 3.19, 0.93], "N54": [9.74, 4.83, 0.56], "N55": [3.16, 6.29, 1.48], "N56": [6.66, 8.75, 9.76], "N57": [10.15, 5.36, 7.97], "N58": [4.9, 3.92, 10.24], "N59": [5.91, 1.47, 0.71], "N60": [2.81, 8.33, 9.42], "N61": [6.42, 7.02, 2.15], "N62": [4.21, 7.85, 6.32], "N63": [7.74, 9.84, 1.96], "N64": [6.2, 5.98, 4.72], "O65": [4.31, 3.71, 2.37], "O66": [7.42, 9.76, 7.37], "O67": [1.89, 8.7, 1.81], "O68": [4.75, -0.51, 8.6], "O69": [4.79, 9.22, 1.15], "O70": [10.84, 9.83, 8.81], "O71": [1.8, 3.84, 6.99], "O72": [7.35, 5.7, 9.3], "O73": [8.72, 5.33, 3.31], "O74": [2.31, 5.14, 9.49], "O75": [9.72, 8.23, 3.62], "O76": [10.38, 10.09, 1.11], "O77": [4.94, 2.91, 5.73], "O78": [0.61, 7.18, 10.34], "O79": [9.13, 6.86, 5.64], "O80": [7.71, 4.49, 6.58], "O81": [4.86, 6.79, 9.92], "O82": [5.05, 10.56, 6.09], "O83": [8.79, 0.1, 4.65], "O84": [4.45, 8.07, 3.44], "O85": [2.8, 10.04, 4.12], "O86": [5.85, 0.78, 3.61], "O87": [10.16, 8.96, 6.5], "O88": [1.85, 0.24, 0.53], "O89": [3.33, 1.58, 9.03], "O90": [7.06, 4.02, 2.12], "O91": [2.33, 9.75, 7.17], "O92": [3.51, 1.04, 2.34], "O93": [2.07, 7.37, 4.32], "O94": [0.46, 5.27, 4.8], "O95": [2.72, 1.62, 6.4], "O96": [0.7, 1.71, 8.53], "O97": [9.4, 0.74, 7.43], "O98": [7.26, 1.95, 5.84], "O99": [10.54, 3.45, 2.64], "O100": [5.31, 4.86, 7.5], "O101": [0.86, 0.83, 3.06], "O102": [0.33, 6.33, 2.46], "O103": [8.96, 7.67, 1.02], "O104": [6.68, 7.24, 7.11], "O105": [3.39, 5.18, 5.51], "O106": [10.62, 2.14, 0.23], "O107": [0.5, 0.65, 5.9], "O108": [8.19, 0.52, 9.65], "O109": [8.87, 3.16, 8.53], "O110": [6.04, 1.97, 8.24], "O111": [8.69, 1.96, 1.89], "O112": [9.06, 7.84, 8.43], "Al113": [7.76, 3.4, -0.06]}}, "gap_in_hse06_ev": 4.67, "gap_in_r2scan_ev": 3.72, "levels": [{"charges": "+3/+2", "above_valence_edge_in_hse06_ev": 3.18, "below_conduction_edge_in_hse06_ev": 1.48, "above_valence_edge_in_r2scan_ev": 2.37}, {"charges": "+2/+1", "above_valence_edge_in_hse06_ev": 2.75, "below_conduction_edge_in_hse06_ev": 1.91, "above_valence_edge_in_r2scan_ev": 2.13}, {"charges": "+3/+1", "above_valence_edge_in_hse06_ev": 2.97, "below_conduction_edge_in_hse06_ev": 1.7, "above_valence_edge_in_r2scan_ev": 2.25}], "vertical_levels": [{"from_charge": "+2", "to_charge": "+3", "above_valence_edge_in_hse06_ev": 0.59, "below_conduction_edge_in_hse06_ev": 4.08}, {"from_charge": "+2", "to_charge": "+1", "above_valence_edge_in_hse06_ev": 4.42, "below_conduction_edge_in_hse06_ev": 0.25}, {"from_charge": "+1", "to_charge": "+2", "above_valence_edge_in_hse06_ev": 0.26, "below_conduction_edge_in_hse06_ev": 4.41}], "u_by_charge_in_hse06_ev": {"+2": -0.43}, "states_in_hse06": [{"charge": "+3", "unpaired_electrons": 0, "lowest_of_the_charges_tried_at_fermi_levels": "below 2.97 eV", "formation_energy_in_r2scan_ev": -5.07, "correction_included_in_hse06_ev": 2.11, "bonds_of_the_added_Al": "O at 1.74, O at 1.80, O at 1.82, O at 1.92, O at 2.21, O at 2.30 Å", "Al_atoms_that_moved_over_1.2_angstrom_and_may_have_moved_the_defect": 1, "unpaired_electrons_tried_in_either_method": [0], "starts": {"HSE06": 2, "r²SCAN": 12}, "largest_force_ev_per_angstrom": 0.007, "relaxed_positions_of_atoms_that_moved_over_0.15_angstrom": {"Al3": [9.63, 1.26, 5.62], "Al14": [7.55, 6.35, 5.93], "Al22": [4.63, 8.49, 9.71], "Al26": [5.54, 5.19, 9.05], "Al29": [6.29, 3.87, 6.07], "Al37": [6.36, -0.26, 9.05], "Al41": [0.69, 9.94, 7.22], "Al42": [9.91, 1.41, 9.08], "Al48": [4.56, 7.49, 1.87], "N50": [10.31, 2.97, 5.68], "O66": [7.41, 9.93, 7.42], "O68": [4.73, -0.82, 8.46], "O70": [10.78, 10.03, 8.8], "O72": [7.34, 5.56, 9.19], "O77": [4.87, 3.02, 5.36], "O80": [7.86, 4.65, 6.33], "O81": [4.87, 6.72, 9.46], "O89": [3.38, 1.42, 9.04], "O97": [9.24, 0.88, 7.36], "O98": [7.05, 2.15, 6.08], "O100": [5.34, 4.85, 7.27], "O109": [8.7, 3.01, 8.38], "O110": [6.06, 1.5, 8.49], "Al113": [7.73, 1.7, -2.7]}}, {"charge": "+2", "unpaired_electrons": 1, "carriers": "on or beside the defect", "formation_energy_in_r2scan_ev": -2.7, "correction_included_in_hse06_ev": 0.95, "bonds_of_the_added_Al": "O at 1.75, O at 1.79, O at 1.87, O at 1.90, Al at 2.57 Å", "Al_atoms_that_moved_over_1.2_angstrom_and_may_have_moved_the_defect": 1, "atoms_with_most_spin": [{"atom": "Al29", "spin": 0.35, "from_the_added_atom_angstrom": 2.6, "bonds": "O at 1.80, O at 1.81, O at 1.83, O at 2.14, Al at 2.57 Å"}, {"atom": "Al113", "spin": 0.23}], "unpaired_electrons_tried_in_either_method": [1], "starts": {"HSE06": 1, "r²SCAN": 21}, "largest_force_ev_per_angstrom": 0.021, "relaxed_positions_of_atoms_that_moved_over_0.15_angstrom": {"Al3": [9.31, 1.42, 5.69], "Al4": [8.9, 4.64, 9.12], "Al9": [4.92, 2.06, 9.6], "Al14": [7.46, 6.43, 5.87], "Al16": [0.45, 3.5, 4.28], "Al22": [4.63, 8.49, 9.7], "Al26": [5.54, 5.23, 9.09], "Al27": [4.72, 6.12, 5.98], "Al29": [6.33, 3.82, 6.45], "Al37": [6.42, -0.33, 8.99], "Al42": [9.84, 1.48, 9.11], "Al43": [9.64, 4.65, 6.22], "N56": [6.61, 8.58, 9.81], "O68": [4.74, -0.86, 8.4], "O70": [10.79, 10.06, 8.8], "O72": [7.35, 5.6, 9.16], "O77": [4.95, 2.99, 5.58], "O80": [7.88, 4.73, 6.23], "O81": [4.75, 6.67, 9.69], "O89": [3.39, 1.41, 9.02], "O94": [0.27, 5.24, 4.91], "O97": [9.11, 0.95, 7.45], "O100": [5.26, 5.01, 7.31], "O108": [8.21, 0.33, 9.71], "O109": [8.67, 2.91, 8.84], "O110": [6.09, 1.39, 8.49], "Al113": [7.69, 2.11, -2.63]}}, {"charge": "+1", "unpaired_electrons": 0, "carriers": "on or beside the defect", "lowest_of_the_charges_tried_at_fermi_levels": "above 2.97 eV", "formation_energy_in_r2scan_ev": -0.58, "correction_included_in_hse06_ev": 0.28, "bonds_of_the_added_Al": "O at 1.76, O at 1.79, O at 1.91, Al at 2.44 Å", "Al_atoms_that_moved_over_1.2_angstrom_and_may_have_moved_the_defect": 1, "unpaired_electrons_tried_in_either_method": [0, 2], "starts": {"HSE06": 2, "r²SCAN": 33}, "largest_force_ev_per_angstrom": 0.015, "relaxed_positions_of_atoms_that_moved_over_0.15_angstrom": {"Al2": [10.06, 6.41, 3.69], "Al3": [9.24, 1.35, 5.61], "Al4": [8.9, 4.64, 9.16], "Al9": [4.9, 2.04, 9.66], "Al14": [7.48, 6.47, 5.86], "Al17": [7.52, 10.45, 3.87], "Al22": [4.63, 8.49, 9.71], "Al26": [5.53, 5.22, 9.1], "Al27": [4.76, 6.13, 5.98], "Al29": [6.36, 3.79, 6.52], "Al37": [6.43, -0.34, 9.04], "Al42": [9.82, 1.48, 9.14], "Al43": [9.6, 4.61, 6.23], "N56": [6.62, 8.58, 9.86], "N59": [5.88, 1.45, 0.86], "O68": [4.74, -0.86, 8.45], "O70": [10.76, 10.11, 8.8], "O72": [7.35, 5.59, 9.17], "O77": [5.0, 2.97, 5.55], "O80": [7.86, 4.76, 6.15], "O81": [4.73, 6.67, 9.64], "O83": [9.14, -0.07, 4.5], "O86": [5.68, 0.54, 3.63], "O89": [3.37, 1.41, 9.05], "O94": [0.31, 5.21, 4.91], "O97": [9.02, 1.02, 7.43], "O98": [7.4, 1.44, 5.18], "O100": [5.27, 4.99, 7.31], "O102": [0.4, 6.2, 2.4], "O107": [0.42, 0.69, 6.03], "O108": [8.22, 0.31, 9.75], "O109": [8.66, 2.9, 9.0], "O110": [6.09, 1.36, 8.59], "Al113": [7.65, 2.22, -2.52]}}]}